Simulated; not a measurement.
{"formula": "PtAg7", "space_group": "Fm-3m", "property": "electron–phonon coupling and superconductivity", "method": {"name": "Harmonic phonons and their coupling to the electrons by linear response in PBEsol, with spin–orbit coupling, and then the isotropic Eliashberg equations, with an assumed μ* of 0.13, the conventional value (arXiv:cond-mat/9604124), which we take at the phonons' root mean square energy", "program": "dft", "known_error": "In our tests on 11 heavy superconductors it gave 0.4 to 3.4 times the measured transition temperatures, and typically 0.8 times."}, "notes": ["The mesh of phonons stands for a supercell 11 Å wide. The electrons' smearing of 0.4 eV, with which the phonons were calculated, can hide a weak charge-density wave. For the sums over the Fermi surface, the phonons and their coupling were interpolated onto a much denser mesh.", "A transition temperature of zero means that none was found down to 0.1 K.", "It's in PBEsol since we don't run r²SCAN's linear response with spin–orbit coupling."], "caution": "Some of these results are doubtful; see the notes after them.", "values": {"electron_phonon_coupling_lambda": 0.09, "lambda_by_the_element_that_moves": {"Pt": 0.01, "Ag": 0.08}, "three_lowest_branches_share_of_lambda_percent": 21, "most_strongly_coupled_share_of_the_zone_that_gives_half_of_lambda_percent": 47, "superconducting_temperature_K": 0.0, "superconducting_temperature_at_other_mu_star_K": {"0.10": 0, "0.16": 0}, "superconducting_temperature_anisotropic_K": 0.0, "sommerfeld_coefficient_with_phonon_enhancement_mJ_per_K2_per_mol_of_formula_units": 4.6, "states_of_both_spins_at_fermi_level_per_eV_per_atom": 0.22, "plasma_energy_eV": 6.0, "root_mean_square_fermi_speed_1e6_m_per_s": 1.0, "coupling_weighted_logarithmic_mean_phonon_energy_meV": 12, "coupling_weighted_root_mean_square_phonon_energy_meV": 14, "lambda_times_mean_square_phonon_energy_meV2": 19, "phonon_energy_below_which_half_of_lambda_lies_meV": 13, "highest_phonon_energy_meV": 24}, "structure": {"cell": {"a": 8.146}, "sites": [["Pt", "4a", 0, 0, 0], ["Ag", "4b", 0.5, 0.5, 0.5], ["Ag", "24d", 0, 0.25, 0.25]], "relaxed_in": "r²SCAN", "starting_structure": "a calculated one from the Alexandria database"}, "ground_state": {"method": "r²SCAN", "program": "dft", "energy_above_hull_meV_per_atom": 0, "magnetic_order": "none"}, "notes_on_the_results": {"notes": ["The values aren't for the structure given, but for the one to which it relaxes again in PBEsol without spin–orbit coupling, where its volume is 3.3% smaller.", "With an eighth of the points on the mesh for the Fermi surface, λ comes out 5% lower. That is usually mostly the coarser mesh's own error, and no error bar. The full mesh's density of states is within 3% of the converged one. The phonons' own mesh wasn't refined."]}, "run_times": {"this_property": ["PBEsol single point, 2 runs (8 atoms): 6 s (4×4×4 k-mesh) and 16 s (9×9×9 k-mesh) on 4 vCPUs (Intel Xeon).", "PBEsol relaxation (8 atoms, 7×7×7 k-mesh, 6 steps): 15 s on 4 vCPUs (Intel Xeon).", "PBEsol+SOC DFPT electron–phonon coupling with its ground state, Boltzmann resistivity and Eliashberg equations (8 atoms, 6×6×6 k-mesh, 2×2×2 q-mesh, 14×14×14 fine k- and q-mesh): 17 min on 60 vCPUs (Intel Xeon).", "Together these used 17 vCPU-hours."]}}